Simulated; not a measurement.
{"defect": "interstitial O", "place": "0.3 Å into the amorphous SiO₂ from interface 1, strained Si₀.₇₅Ge₀.₂₅(110) under SiO₂", "stack": "SiO₂ on strained Si₀.₇₅Ge₀.₂₅(110)", "series": ["interstitial O in a stack of SiO₂ on strained Si₀.₇₅Ge₀.₂₅(110), by its depth at interface 1, strained Si₀.₇₅Ge₀.₂₅(110) under SiO₂", "interstitial O beside site 161 in a stack of SiO₂ on Si(110), and in stacks of the same bonding, by the channel's share of Ge"], "model": "The clean cell has 231 atoms and is 10.9 × 11.5 Å in the plane. It repeats 19 Å of Si₀.₇₅Ge₀.₂₅ and 12 Å of amorphous SiO₂, with no vacuum. In the plane the Si₀.₇₅Ge₀.₂₅ has r²SCAN's lattice constant of Si (a = 5.444 Å). The alloy has its share of Ge in each plane, at random, but its atoms that bond to the film's anions are all Si, and so are those that bear H. Its band edges are those of a 16-atom cell, which in r²SCAN lay within 0.06 eV (about 10% of the gap) of the mean of six random 64-atom ones. The film is one small, fully bonded network of about 2.3 g/cm³, which stands in for the glass. The channel's atoms with one, two and three bonds to O number 10, 1 and 0 at interface 1, and 10, 0 and 0 at interface 2. The cell has the bonds of a model of SiO₂ on Si(110). That is one of 48 networks that were annealed by switching bonds under a model of springs, with six H atoms on chosen sorts of site. The learned potential PET-MAD relaxed the lowest, and r²SCAN chose among eight for a low energy, a clean gap, a small field in the channel and a usual density. The cell was aged until 47 anneals and pushes with PET-MAD proposed nothing that r²SCAN put 0.01 eV lower. r²SCAN then relaxed its atoms and its period. A real interface has many local structures, and this is only one.", "method": "Plane-wave PAW DFT in our DFT code, with waves that fade out about a cutoff of 510 eV and end at 561, the one k-point (¼, ¼, ¼) and 0.01 eV of Gaussian smearing. The meta-GGA r²SCAN and the screened hybrid HSE06 each relaxed all the atoms, at a fixed lattice. The learned potential PET-MAD, which knows no charge, relaxed 78 starts near this site and proposed 14 forms. Rough neutral single points, and then the relaxed states' orbitals, suggested which charges could be stable with the Fermi level between about -1.6 and 2.5 eV on HSE06's scale below. No charge past ±4 was tried, nor past ±2 in a cell that differs from the clean one only by an O atom or an added H. r²SCAN relaxed the likeliest forms, and some that were built by rule, with the charge +1 or 0. In each charge that it held, it also relaxed any new form among the lowest two that another learned potential found from those forms and 32 or more distortions. That search had two rounds, whose starts and forms are counted together, repeats included. The second had more and other distortions, and handed up to twice as many forms to r²SCAN. HSE06 relaxed the lowest of them and further starts, with the charge +1 or 0. Each charge's lowest state was then solved again, in every functional, with a free spin and a search for lower electronic states. A charge counts only if it stays at the defect. Its periodic images are removed by this study's own solution of Komsa and Pasquarello's model, with a Gaussian charge and a fitted dipole between layers of calculated permittivity, lined up at the far atoms. As a check, HSE06 relaxed each state again in a cell of twice the area, without that search. A layer's band edges are calculated apart, in the same functional on a k-mesh, and lined up by the potential at its inner atoms. They are the bulk material's, and lack a thin layer's confinement, though a monolayer's are those of the lone sheet. A crystal's have r²SCAN's shift from spin–orbit coupling, which nothing else has, and a glass's lie in the tails of its bands. No energy has vibrations or temperature.", "known_errors": "Against 10 measured levels of dangling bonds at Si and SiC under SiO₂, HSE06 was 0.58 eV off on average (28% of the gap). That failed our check, as it did no better between like cases than predicting no change. On Si its +1/0 levels were on average 0.31 eV too low (28%), and its 0/−1 levels 0.13 eV too high (12%). On SiC those of a C adatom over a second-layer C, which may not be the measured centre, were 2.01 eV too high (62%). Against 46 measured levels of main-group defects in bulk crystals, placed in the middle of such stacks' channels, HSE06 gave a value for 43, and was 0.13 eV off on average (7% of the gap). That missed our marks, but beat predicting no change between like cases. Against 24 measured levels of transition metals placed likewise, HSE06 was 0.18 eV off on average (13% of the gap). That passed our check. Against 9 measured levels in insulators, which are less surely assigned, HSE06 gave a value for 7, and was 0.54 eV off on average (8% of the insulator's calculated gap), mostly too low. That missed our marks, but beat predicting no change between like cases. Against 36 measured valence offsets at insulators, HSE06 was 0.73 eV off on average (36% of their size), mostly too low. That missed our marks, but beat predicting no change between like cases. HSE06's isotropic hyperfine couplings were a median of 22% from 9 measured ones. That missed our marks, but beat predicting no change between like cases. A 4×4 k-mesh moved r²SCAN's formation energies of seven defects by up to 0.03 eV (about 1%) in a stack on Si that is 12 Å wide, and a Si vacancy's by 0.18 eV (about 5%) in one of 11 Å. The search for forms had one round unless the method says two, and it can miss a lower one, above all in a glass. After one round, a harder search put some charge over 0.1 eV lower in r²SCAN in 18 of 70 random defects, by 0.55 eV on average (19% of those formation energies) and up to 1.3. After two, a third round did so in 8 of 50 others, by 0.47 eV on average (23% of those formation energies) and up to 1.0. A state with fewer than two unpaired electrons had our DFT code's light search for lower electronic states, and its standard one lowered none of 180 such states. In 139 defects, VASP's r²SCAN levels on the same structures differed by 0.02 eV on average (0.8% of the first layer's HSE06 gap).", "notes": ["In HSE06's charge 0 the added atom has pushed one of the stack's own over 2 Å away. The place given is the added atom's, and the trap may lie several Å from it.", "None of the other charges that were tried gave HSE06 a deep level in that range. This cell can't show a shallow level.", "The defect may have further levels in its own layer's wider gap, since a charge whose orbital lies in the bands of Si₀.₇₅Ge₀.₂₅ can't be kept on it here."], "conventions": "Edges, levels and orbitals count from each functional's own valence edge of Si₀.₇₅Ge₀.₂₅, where that layer comes nearest to the defect. A formation energy has the Fermi level there, and exchanges atoms with O₂ molecules. Atoms keep their numbers in the clean stack. The near atoms' places count from the defect's centre, with z across the layers. Each is at its periodic image nearest that, so a bond may cross the cell's edge. An IAO charge is an atom's charge in our DFT code's intrinsic atomic orbitals.", "band_edges_eV": {"HSE06": {"Si₀.₇₅Ge₀.₂₅": {"valence": 0.0, "conduction": 0.9}, "amorphous SiO₂": {"valence": -3.81, "conduction": 3.66}}, "HISS": {"Si₀.₇₅Ge₀.₂₅": {"valence": 0.0, "conduction": 1.16}, "amorphous SiO₂": {"valence": -4.31, "conduction": 4.23}}, "TASK": {"Si₀.₇₅Ge₀.₂₅": {"valence": 0.0, "conduction": 0.82}, "amorphous SiO₂": {"valence": -3.56, "conduction": 4.94}}, "r²SCAN": {"Si₀.₇₅Ge₀.₂₅": {"valence": 0.0, "conduction": 0.55}, "amorphous SiO₂": {"valence": -3.2, "conduction": 3.16}}, "G₀W₀ from HSE06, in the bulk crystal, on HSE06's scale, with no like correction to the defect's levels": {"known_error": "G₀W₀'s edges aren't shown to be better than the hybrids'. It has no vertex terms or vibrations, its gap of Si is 1.41 eV, or 26% over the 1.12 measured at room temperature, and a start from r²SCAN made seven crystals' gaps 6 to 15% narrower.", "Si₀.₇₅Ge₀.₂₅": {"valence": -0.55, "conduction": 0.61}}}, "lowest held charges as the Fermi level rises through the gap of Si₀.₇₅Ge₀.₂₅": {"HSE06": ["0"], "HISS": ["0"], "TASK": ["0"], "r²SCAN": ["0"]}, "charge_states": [{"charge": "0", "formation_energy_eV": {"HSE06": -3.33, "HISS": -3.64, "r²SCAN": -3.51}, "in_HSE06": {"net_spin_moment_mu_B": 0, "atoms": [{"atom": "O232", "bonds_angstrom": {"Si155": 1.6, "Si111": 1.617}, "bond_angles_degrees": [157.4], "iao_charge": -0.92}, {"atom": "Si110", "bonds_angstrom": {"H121": 1.481, "O170": 1.627, "Si120": 2.312, "Si99": 2.345}, "bond_angles_degrees": [104.5, 105.4, 105.4, 111.7, 113.5, 116.1], "iao_charge": 0.64, "iao_charge_in_the_clean_stack": 0.02}, {"atom": "Si111", "bonds_angstrom": {"O232": 1.617, "O170": 1.621, "Si115": 2.312, "Si102": 2.364}, "bond_angles_degrees": [98.3, 103.5, 104.7, 112.9, 117.1, 120.2], "iao_charge": 1.03, "iao_charge_in_the_clean_stack": 0.55}, {"atom": "Si155", "bonds_angstrom": {"O232": 1.6, "O193": 1.611, "O207": 1.611, "O177": 1.612}, "bond_angles_degrees": [106.2, 107.7, 108.6, 108.8, 112.0, 113.5], "iao_charge": 1.83, "iao_charge_in_the_clean_stack": 1.82}, {"atom": "O170", "bonds_angstrom": {"Si111": 1.621, "Si110": 1.627}, "bond_angles_degrees": [136.4], "iao_charge": -0.89, "iao_charge_in_the_clean_stack": -0.9}], "new_bonds_angstrom": {"Si110–O170": 1.63, "Si111–O232": 1.62, "Si155–O232": 1.6}, "broken_bonds_angstrom": {"Si110–Si111": 3.02, "Si155–O170": 4.01}, "largest_move_of_a_host_atom_angstrom": {"within 5 Å": 2.21, "beyond": 0.14}, "included_correction_for_periodic_images_eV": 0.0, "near_atoms_angstrom": {"O232": [0.0, 0.0, 0.0], "Si155": [0.9, -0.73, 1.1], "Si111": [-1.17, 0.15, -1.1], "O170": [-2.11, 1.35, -0.54], "O193": [2.09, -1.46, 0.3], "O177": [1.42, 0.4, 2.13], "O207": [0.07, -1.83, 1.93], "Si102": [0.01, 0.43, -3.13], "Si115": [-2.72, -1.56, -1.01], "Si118": [2.78, -1.49, -1.21], "O161": [1.93, 2.88, -0.02], "Si107": [1.36, -1.49, -3.08], "O227": [-3.62, -1.25, 0.34], "Si132": [1.0, 0.9, 3.61], "O176": [-0.61, -3.8, 0.39], "Si142": [-0.56, -3.31, 1.93], "Si116": [-1.42, -3.52, -1.04], "Si110": [-2.86, 2.65, -1.17], "Si120": [-1.25, 4.31, -1.25], "H121": [-3.94, 2.98, -0.2], "Si99": [-3.97, 2.33, -3.2]}}, "change of HSE06's formation energy in a cell of twice the area, eV": -0.04, "higher_forms_without_the_electronic_search": {"r²SCAN": [{"eV_higher": 0.09, "net_spin_moment_mu_B": 0, "new_bonds_angstrom": {"Si111–O232": 1.64, "Si115–O170": 1.61, "Si155–O232": 1.63}, "broken_bonds_angstrom": {"Si111–Si115": 3.12, "Si155–O170": 3.19}}]}}], "to_add_to_HSE06's_formation_energies_eV": {"with O from amorphous SiO₂ that is in equilibrium with the element Si": 4.29}, "charges_tried_and_not_held": {"HSE06": {"+1": "a hole lay in the stack's own filled states, wholly or in part"}, "r²SCAN": {"+1": "a hole lay in the stack's own filled states, wholly or in part"}}, "agreement_of_the_functionals": {"formation_energies_of_one_sign": "1 of 1"}, "run_times": ["r²SCAN relaxation in our DFT code, 9 runs (231 to 232 atoms): 51 to 347 s each on 16 vCPUs (AMD EPYC, Intel Xeon, Intel Xeon 6975P-C).", "search of the defect's forms with the learned potential PET-MAD, 2 runs (232 atoms): 499 to 689 s each on 16 vCPUs (Intel Xeon).", "r²SCAN single point with a search for lower states in our DFT code, 2 runs (231 to 232 atoms): 155 to 171 s each on 16 vCPUs (AMD EPYC).", "r²SCAN rough single points on the proposed forms in our DFT code, 3 runs (232 atoms): 83 to 97 s each on 16 vCPUs (AMD EPYC, Intel Xeon).", "relaxations with a learned potential, and not DFT, 2 runs (232 atoms): 8 to 10 s each on one shared H100.", "HSE06 relaxation in our DFT code, 4 runs (231 to 232 atoms): 279 to 732 s each on 16 vCPUs (AMD EPYC, Intel Xeon).", "HSE06 single point with a search for lower states in our DFT code (231 atoms): 31 s on one H200.", "HSE06 single point with a search for lower states in our DFT code (232 atoms): 576 s on 32 vCPUs (AMD EPYC).", "HISS single point with a search for lower states in our DFT code (232 atoms): 503 s on 32 vCPUs (AMD EPYC).", "HISS single point with a search for lower states in our DFT code (231 atoms): 48 s on one H200.", "TASK single point with a search for lower states in our DFT code, 2 runs (231 to 232 atoms): 124 to 389 s each on 16 vCPUs (AMD EPYC, Intel Xeon).", "HSE06 relaxation in our DFT code (462 atoms): 39 s on one H200.", "HSE06 relaxation in our DFT code (463 atoms): 40 s on one H100."]}